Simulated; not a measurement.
{"material": "amorphous Zr₆₅Co₃₅", "nominal_atomic_percent": {"Co": 35.0, "Zr": 65.0}, "how_its_cells_were_made": "The learned potential PET-OMat-S 1.0 cooled 6 melts of about 99 atoms (starting temperature 1800 to 2100 K) at 14 to 16 K/ps, with its pressure corrected to DFT's, to 45% of their starting temperature, and then to 300 K in a few ps. VASP, in r²SCAN at one k-point, with collinear spin from a ferromagnetic start, then relaxed each glass's atoms and volume at 0 K. So fast a quench leaves more disorder than a real glass has, and the composition may really crystallise or unmix.", "cell": "Number 5 of 6. One cell's values scatter about the glass's.", "atoms_in_the_cell": {"Co": 36, "Zr": 66}, "structure": {"method": "A learned potential's quench, relaxed in r²SCAN by VASP.", "cubic_cell_side_angstrom": 12.331, "positions_angstrom": {"Co": [[11.17, 6.35, 8.09], [1.48, 6.39, 8.44], [5.84, 10.09, 0.24], [4.09, 8.24, 3.91], [0.82, 1.19, 8.06], [5.15, 7.17, 1.52], [8.37, 9.02, 4.82], [5.18, 8.55, 7.92], [9.44, 11.32, 3.55], [5.88, 0.77, 3.41], [6.76, 3.57, 10.91], [5.44, 9.33, 5.46], [0.15, 1.19, 0.58], [0.53, 5.59, 0.77], [2.88, 9.66, 6.35], [10.12, 5.1, 10.38], [2.2, 9.02, 11.4], [11.38, 8.93, 4.55], [11.71, 11.15, 8.13], [10.46, 3.86, 6.93], [1.32, 4.42, 10.63], [4.88, 0.65, 9.09], [2.84, 0.89, 0.42], [4.04, 4.22, 10.73], [10.52, 4.43, 2.04], [8.33, 2.71, 7.29], [10.6, 8.83, 11.82], [3.31, 1.42, 4.63], [11.38, 0.56, 4.67], [7.41, 7.07, 0.96], [2.21, 10.92, 2.51], [2.1, 6.27, 4.4], [7.29, 7.52, 8.93], [4.87, 4.63, 6.7], [9.77, 1.26, 12.13], [6.37, 2.1, 1.03]], "Zr": [[2.76, 6.04, 2.17], [0.25, 8.62, 7.13], [5.67, 1.89, 5.58], [2.15, 1.76, 10.19], [7.44, 0.33, 11.35], [9.06, 2.65, 9.85], [8.61, 3.39, 0.45], [0.35, 5.56, 6.15], [10.63, 1.63, 2.34], [11.56, 3.52, 12.04], [10.2, 4.11, 4.55], [4.79, 11.99, 1.42], [7.39, 0.43, 8.0], [12.29, 9.63, 10.24], [10.44, 11.26, 0.35], [2.75, 4.33, 8.34], [4.84, 1.91, 11.44], [4.04, 11.12, 10.84], [10.68, 1.16, 7.47], [7.03, 11.3, 4.87], [7.83, 5.94, 10.95], [7.93, 12.24, 1.97], [11.69, 0.72, 10.42], [3.4, 7.06, 6.39], [9.55, 11.16, 9.6], [10.18, 6.51, 0.55], [9.64, 8.93, 2.55], [12.22, 6.56, 10.51], [0.39, 8.32, 0.94], [1.65, 8.81, 4.18], [0.4, 2.42, 5.66], [11.75, 6.68, 3.4], [5.21, 6.06, 8.94], [6.42, 9.02, 2.84], [11.99, 10.99, 3.05], [0.55, 3.95, 2.84], [5.28, 5.83, 3.76], [7.34, 4.39, 5.68], [9.83, 7.12, 5.94], [2.28, 3.39, 0.39], [10.29, 10.74, 5.91], [4.76, 11.06, 7.37], [3.09, 3.98, 5.02], [2.78, 6.37, 11.42], [1.3, 11.3, 0.1], [7.42, 3.02, 3.1], [3.48, 9.1, 1.27], [8.33, 6.17, 3.14], [7.76, 9.71, 7.28], [5.58, 4.84, 0.5], [1.08, 11.63, 5.75], [6.66, 10.05, 9.68], [8.66, 5.29, 8.19], [3.14, 1.5, 7.18], [2.95, 8.49, 9.07], [6.65, 7.21, 6.19], [9.71, 8.05, 9.34], [11.99, 3.75, 8.79], [5.32, 7.98, 11.29], [8.17, 9.27, 12.14], [4.34, 2.63, 2.5], [1.63, 0.99, 2.82], [3.92, 11.2, 4.33], [1.81, 11.3, 8.65], [8.79, 1.32, 5.1], [5.85, 3.08, 8.53]]}}, "density": {"method": "The volume that VASP's r²SCAN gave after the learned potential's quench.", "known_error": "Against 31 measured amorphous metals it was 3% high on average, and its root-mean-square error in a change was 9%.", "g_per_cm3": 7.21}}